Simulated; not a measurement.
{"material": "amorphous La₄₉Ti₂₃Zr₁₆Hf₁₂ oxide", "nominal_atomic_percent": {"Hf": 4.36, "La": 17.79, "O": 63.7, "Ti": 8.35, "Zr": 5.81}, "how_its_cells_were_made": "The learned potential PET-MAD-S 1.6 cooled 6 melts of about 101 atoms (starting temperature 3700 to 4300 K) at 81 to 95 K/ps, with its pressure corrected to DFT's, to 45% of their starting temperature, and then to 300 K in a few ps. VASP, in r²SCAN+rVV10 without spin, then relaxed each glass's atoms and volume at 0 K. Springs kept the hot anions from pairing. So fast a quench leaves more disorder than a real glass has, and the composition may really crystallise or unmix.", "cell": "Number 2 of 5. One cell's values scatter about the glass's.", "atoms_in_the_cell": {"Hf": 4, "La": 18, "O": 65, "Ti": 9, "Zr": 6}, "structure": {"method": "A learned potential's quench, last relaxed in r²SCAN+rVV10 by our DFT code.", "cubic_cell_side_angstrom": 11.325, "positions_angstrom": {"Hf": [[10.11, 6.69, 5.52], [2.71, 2.72, 7.67], [4.81, 4.26, 0.81], [6.0, 6.88, 5.41]], "La": [[3.69, 6.77, 2.96], [0.09, 9.29, 3.89], [4.27, 9.98, 5.6], [8.22, 7.0, 2.6], [7.92, 3.82, 6.76], [2.01, 9.27, 0.64], [7.82, 7.83, 8.17], [10.3, 1.02, 6.86], [10.36, 7.34, 10.64], [5.54, 1.89, 9.54], [0.46, 9.04, 7.67], [2.64, 5.86, 10.16], [10.02, 1.72, 3.11], [9.71, 10.85, 10.68], [5.93, 8.05, 0.11], [0.42, 5.85, 2.09], [2.06, 1.94, 1.31], [2.52, 6.33, 6.38]], "O": [[5.06, 11.01, 8.06], [0.64, 0.99, 11.0], [7.66, 2.45, 2.79], [4.11, 6.25, 8.29], [11.07, 9.38, 0.36], [2.77, 4.06, 0.75], [7.22, 1.57, 7.71], [4.74, 3.97, 2.88], [8.24, 4.84, 4.52], [4.77, 3.44, 7.58], [4.51, 6.24, 0.81], [8.72, 2.87, 0.33], [7.1, 4.14, 9.2], [1.16, 1.54, 7.7], [6.13, 6.33, 3.47], [7.44, 0.77, 10.52], [6.55, 5.86, 7.13], [3.0, 8.73, 7.31], [4.19, 8.96, 1.99], [6.27, 0.33, 2.94], [11.29, 4.95, 5.79], [5.75, 2.41, 0.52], [8.32, 8.86, 1.18], [1.2, 6.91, 0.2], [0.66, 6.79, 8.57], [4.68, 4.35, 10.09], [9.87, 8.77, 5.91], [4.18, 7.77, 5.01], [6.28, 0.05, 5.5], [2.24, 10.31, 9.45], [6.18, 10.26, 1.0], [0.66, 7.59, 5.72], [3.05, 1.73, 9.44], [10.11, 4.93, 9.89], [8.63, 1.64, 5.1], [2.39, 3.91, 5.97], [9.63, 8.9, 9.16], [3.42, 1.58, 5.94], [8.75, 0.32, 1.54], [8.08, 7.37, 5.17], [0.76, 0.36, 2.93], [1.59, 8.06, 2.69], [9.42, 6.01, 7.33], [2.47, 2.64, 3.66], [9.95, 3.16, 7.6], [1.06, 10.62, 5.68], [6.99, 9.04, 3.59], [9.03, 10.4, 3.94], [4.58, 5.27, 5.31], [3.53, 11.11, 3.71], [7.76, 6.71, 10.35], [9.55, 5.82, 1.03], [5.97, 8.77, 9.29], [0.05, 3.63, 2.92], [3.49, 0.09, 0.95], [6.11, 2.88, 4.9], [6.34, 8.78, 6.29], [1.67, 4.29, 8.46], [3.6, 8.23, 10.49], [1.93, 5.36, 3.9], [10.32, 7.06, 3.53], [11.07, 11.14, 8.75], [6.91, 4.87, 1.29], [0.25, 2.07, 5.07], [8.32, 10.37, 6.99]], "Ti": [[7.63, 10.19, 2.25], [7.5, 1.65, 0.77], [0.95, 3.87, 4.57], [6.75, 11.27, 7.25], [6.99, 1.36, 4.32], [4.64, 10.7, 2.11], [5.38, 4.94, 8.43], [8.13, 9.35, 5.25], [1.4, 0.62, 9.39]], "Zr": [[11.0, 4.84, 8.13], [4.02, 9.3, 8.89], [8.31, 4.76, 10.88], [6.8, 4.24, 3.28], [1.9, 0.82, 4.63], [4.04, 3.38, 4.82]]}}, "density": {"method": "The volume that VASP's r²SCAN+rVV10 gave after the learned potential's quench.", "known_error": "It was 4% from the measured density (root mean square) in 45 oxide glasses and dense films.", "g_per_cm3": 5.98}, "thermal_conductivity": {"method": "Calculated by the harmonic theory of Allen and Feldman, in r²SCAN+rVV10 without spin, by our plane-wave PAW DFT code. That relaxed the cell's atoms again at its volume, to 0.003 eV/Å, and found its force constants by perturbation theory, at 500 eV and Γ. They were interpolated to 4×4×4 wavevectors, with the long-ranged forces of the Born charges. A mode's diffusivity sums its couplings to the others by the heat flux, and we gave that sum's delta function a Gaussian's standard deviation of 0.97 meV, which is four spacings of the lower half of the modes. The modes have Bose–Einstein statistics, and the structure is frozen at every temperature. Anharmonicity, the long free paths of sound waves, any electrons' heat and a film's interfaces are left out.", "known_error": "It usually reads low, and it failed its check on films. For about 55 bulk oxide glasses at room temperature, it gave a median 0.8 of the measured value, and 0.65 to 1.1 for eight in ten. About a quarter of those were measured as diffusivities, which we multiplied by our own heat capacities. For 19 oxide and nitride films the median was 0.8 too, but that range was 0.5 to 1.6, and it predicted the changes between one laboratory's films no better than assuming none. In–Zn and In–Ga–Zn oxides read 0.45 to 0.75, and no oxide of Hf or Zr could be checked. Other temperatures are nearly unchecked, and the cold values can be much lower still, as Si₃N₄'s was at 100 K.", "at_300_k_w_per_m_k": 0.784, "along_x_y_and_z_at_300_k_w_per_m_k": [0.786, 0.802, 0.765], "by_temperature_w_per_m_k": {"100 K": 0.394, "150 K": 0.545, "200 K": 0.654, "250 K": 0.731, "300 K": 0.784, "400 K": 0.85, "500 K": 0.885, "600 K": 0.906}}, "dielectric_response": {"method": "Perturbation theory in r²SCAN+rVV10 by our DFT code, on a shifted 2×2×2 mesh, with the ions' part from the harmonic modes at Γ. One soft mode can dominate that part in a cell.", "known_error": "These weren't themselves checked against measurements. In 356 oxide cells both constants were a median 2% above those of a method in VASP, whose static constant erred by about 25% against measured oxides. That one was 1.6 to 1.8 times too high for five of nine films with much La or Zr, and only 0.4 to 0.6 of the four highest measured constants, those of Nb₂O₅, SrTa₂O₆, LaLuO₃ and a bismuth borate.", "electronic_dielectric_constant": 4.49, "static_dielectric_constant": 22.4, "mean_born_charges_e": {"Hf": 5.0, "La": 4.21, "O": -2.57, "Ti": 4.47, "Zr": 5.16}}, "notes_on_the_results": {"remarks": ["One melt gave no relaxation. The relaxation stalled."]}, "run_times": ["r²SCAN+rVV10 relaxation, perturbation theory with a field and Allen–Feldman sums in our DFT code (102 atoms): 844 s on 16 vCPUs (AMD EPYC)."]}